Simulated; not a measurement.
{"formula": "KTlMgBr4", "space_group": "P2_1/m", "property": "orbital make-up of the electronic states", "method": {"name": "r²SCAN+rVV10, with Löwdin's projections of the states", "program": "our DFT code", "known_error": "In our tests on 61 crystals, our DFT code and VASP agreed within 0.05 eV on a centre and 1 point on a share nine times in ten, but another choice of orbitals often changes a share by 10 to 60% of itself, and typically moves a centre by 0.1 eV, or by 0.3 for an early metal's d and 0.7 for a metal's p."}, "notes": ["Our DFT code projects the states on free atoms' orbitals, made orthogonal by Löwdin's method, and our own script averages over energy, so counts and shares are approximate.", "A shell's centre is the mean energy of the middle 80% of its filled states, over all its element's atoms, and its marks are the means around their 10% and 90% points. Its count includes its share of the bonds, so a formally empty shell has one too.", "Energies are from the valence-band top, and states are counted down to −17 eV. A shell may have gaps between its marks, so its centre is a mean and needn't be a level. Weight in a distant band can pull a mark far out, and the centre too.", "The shares of the highest filled and the lowest empty state are means over any states that are degenerate with them. Those within 0.3 eV can differ, since a flatter band nearby can outweigh that state.", "The rest of the states lies in shells that aren't named, such as most elements' outer s, or in no orbital, as between the atoms. Most metals' empty p shells aren't projected on, so their neighbours' counts and shares take in part of that weight.", "These states are calculated without spin–orbit coupling, which would split Br 4p and Tl 6p.", "The remaining notes are on the crystal's structure and ground state.", "Without spin–orbit coupling, the gap in r²SCAN+rVV10 of a halide of Tl or Pb is typically about 10% too narrow.", "With spin–orbit coupling a gap in r²SCAN+rVV10 is usually too narrow, so it needn't be nearer the real one than the gap without."], "values": {"filled_shells": {"K 3p": {"electrons_per_atom": 6.0, "centre_eV": -11.95, "lower_mark_eV": -12.0, "upper_mark_eV": -11.9}, "Tl 6s": {"electrons_per_atom": 2.0, "centre_eV": -3.05, "lower_mark_eV": -4.0, "upper_mark_eV": -0.2}, "Tl 6p": {"electrons_per_atom": 0.8, "centre_eV": null, "lower_mark_eV": null, "upper_mark_eV": -1.0}, "Br 4p": {"electrons_per_atom": 5.6, "centre_eV": -1.16, "lower_mark_eV": -2.5, "upper_mark_eV": -0.4}}, "shares_within_0.3_eV_of_the_valence_band_top_percent": {"Br 4p": 81, "Tl 6s": 17, "Tl 6p": 1, "the rest": 1}, "shares_within_0.3_eV_of_the_conduction_band_bottom_percent": {"Tl 6p": 68, "Br 4p": 7, "the rest": 25}, "shares_of_the_highest_filled_state_percent": {"Br 4p": 74, "Tl 6s": 25, "the rest": 1}, "shares_of_the_lowest_empty_state_percent": {"Tl 6p": 58, "Br 4p": 5, "the rest": 37}}, "structure": {"cell": {"a": 7.471, "b": 7.366, "c": 8.917, "beta": 108.15}, "sites": [["K", "2e", 0.2253, 0.25, 0.0583], ["Tl", "2e", 0.2591, 0.25, 0.5641], ["Mg", "2e", 0.775, 0.25, 0.2008], ["Br", "2e", 0.584, 0.25, 0.3825], ["Br", "2e", 0.5861, 0.25, 0.9172], ["Br", "4f", -0.0029, 0.0066, 0.7434]], "relaxed_in": "r²SCAN+rVV10", "starting_structure": "a calculated one from the Alexandria database"}, "ground_state": {"method": "r²SCAN+rVV10", "program": "our DFT code", "energy_above_hull_meV_per_atom": 50, "magnetic_order": "none"}, "notes_on_the_results": {"notes": ["Part of Tl 6p lies far down, among the s bands, which pull its lower mark down to −13.5 eV, and can pull its centre too, which comes out at −3.74 eV, so neither is given as a value.", "The highest energy at which K 3p holds most of the states is −11.86 eV, and the next band begins 2.30 eV above that."]}, "run_times": {"this_property": ["Our DFT code, r²SCAN+rVV10 single point with density of states (14 atoms, 48 k-points, 448-point k-mesh for the density of states): 46 s on 16 vCPUs (Intel Xeon)."]}}